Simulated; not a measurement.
{"formula": "RbLiAgBr3", "space_group": "P2_1/m", "property": "orbital make-up of the electronic states", "method": {"name": "r²SCAN+rVV10, with Löwdin's projections of the states", "program": "our DFT code", "known_error": "In our tests on 61 crystals, our DFT code and VASP agreed within 0.05 eV on a centre and 1 point on a share nine times in ten, but another choice of orbitals often changes a share by 10 to 60% of itself, and typically moves a centre by 0.1 eV, or by 0.3 for an early metal's d and 0.7 for a metal's p."}, "notes": ["Our DFT code projects the states on free atoms' orbitals, made orthogonal by Löwdin's method, and our own script averages over energy, so counts and shares are approximate.", "A shell's centre is the mean energy of the middle 80% of its filled states, over all its element's atoms, and its marks are the means around their 10% and 90% points. Its count includes its share of the bonds, so a formally empty shell has one too.", "Energies are from the valence-band top, and states are counted down to −12 eV, or −17 for Rb 4p and Br 4p. A shell may have gaps between its marks, so its centre is a mean and needn't be a level. Weight in a distant band can pull a mark far out, and the centre too.", "The shares of the highest filled and the lowest empty state are means over any states that are degenerate with them. Those within 0.3 eV can differ, since a flatter band nearby can outweigh that state.", "These states are calculated without spin–orbit coupling, which would split Br 4p and Rb 4p.", "The remaining notes are on the crystal's structure and ground state.", "r²SCAN+rVV10 puts Cu's and Ag's filled d levels too high, so such a compound's gap is typically 1 to 2 eV too narrow, and can close."], "caution": "Some of these results are doubtful; see the notes after them.", "structure": {"cell": {"a": 8.675, "b": 4.222, "c": 9.955, "beta": 109.85}, "sites": [["Rb", "2e", 0.2052, 0.25, 0.2426], ["Li", "2e", 0.1363, 0.25, 0.6279], ["Ag", "2e", 0.6321, 0.25, 0.0911], ["Br", "2e", 0.1278, 0.25, 0.88], ["Br", "2e", 0.5093, 0.25, 0.7967], ["Br", "2e", 0.8124, 0.25, 0.4897]], "relaxed_in": "r²SCAN+rVV10", "starting_structure": "a calculated one from the Alexandria database"}, "values": {"filled_shells": {"Rb 4p": {"electrons_per_atom": 6.0, "centre_eV": -9.81, "lower_mark_eV": -9.9, "upper_mark_eV": -9.7}, "Ag 4d": {"electrons_per_atom": 9.9, "centre_eV": -2.05, "lower_mark_eV": -3.3, "upper_mark_eV": -0.5}, "Br 4p": {"electrons_per_atom": 5.7, "centre_eV": -1.91, "lower_mark_eV": -3.2, "upper_mark_eV": -0.5}}, "shares_within_0.3_eV_of_the_valence_band_top_percent": {"Br 4p": 61, "Ag 4d": 37, "the rest": 2}, "shares_within_0.3_eV_of_the_conduction_band_bottom_percent": {"Br 4p": 14, "the rest": 85}, "shares_of_the_highest_filled_state_percent": {"Br 4p": 64, "Ag 4d": 35, "the rest": 1}, "shares_of_the_lowest_empty_state_percent": {"Br 4p": 11, "the rest": 89}}, "ground_state": {"method": "r²SCAN+rVV10", "program": "our DFT code", "energy_above_hull_meV_per_atom": 30, "magnetic_order": "none"}, "notes_on_the_results": {"notes": ["The highest energy at which Rb 4p holds most of the states is −9.70 eV, and the next band begins 5.90 eV above that.", "The rest of the states lies in shells that aren't named, such as most elements' outer s, or in no orbital, as between the atoms. At the conduction-band bottom it is so large that the named shells are a poor description. Most metals' empty p shells aren't projected on, so their neighbours' counts and shares take in part of that weight."]}, "run_times": {"this_property": ["Our DFT code, r²SCAN+rVV10 single point with density of states (12 atoms, 54 k-points, 546-point k-mesh for the density of states): 20 s on 16 vCPUs (Intel Xeon)."]}}